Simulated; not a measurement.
{"subject": "Segregation of W in place of Ti to the coincidence interface of C54 TiSi2(001) with two sheets of graphene", "series": ["Guests in place of Ti at the coincidence interface of C54 TiSi2(001) with two sheets of graphene, in which the guest changes", "W in place of Ti at the interfaces of TiSi2 (C54), in which the other material or the faces that meet changes"], "method": "Plane-wave PAW r²SCAN+rVV10, at a cutoff of 390 eV, with no spin–orbit coupling, zero-point energy or entropy. The periodic cell has 111 sites and one guest for every 0.59 nm² of the interface, 8.2 Å from its images. Its size is fixed, and its second interface, whose atoms are held, is 16.0 Å away across the TiSi2. The learned potential PET-MAD proposed forms at the interface from 52 starts. r²SCAN+rVV10 relaxed 6 of those forms, mostly the likeliest to be lowest. The perfect crystal, in a cell of 96 sites, was searched likewise. Throughout, the perfect crystal included, the guest replaces one Ti atom. It may prefer another sort of site, which isn't compared here. A guest beside a vacancy wasn't tried, and a large one may lie lower there. Nor was it tried on the sites of the C or inside that, where it may lie lower. Relaxations ran to 0.015 eV/Å, looser than the program's default, on 6 k-points with a Gaussian smearing of 0.25 eV. Each energy is a single point on 41 k-points, at a smearing of 0.15 eV, with a search for lower electronic states, extrapolated to no smearing. In those the program solves a few k-points and interpolates to the rest, which isn't its default, and the search's trials take a coarser mesh. The other cells' meshes are about as dense. The other methods are such single points on r²SCAN+rVV10's lowest structures, scaled to their own volume of TiSi2: rev-vdW-DF2 (390 eV, lengths × 1.0059) and RPBE+D4 (390 eV, lengths × 0.9936). Neighbours are an element's atoms up to 1.25 times as far as its nearest. A segregation energy is a form's energy less that of the guest's lowest form in the perfect crystal, so a negative one means that the interface binds it. Whether the guest would dissolve or precipitate isn't tested.", "known_errors": "In our tests on 6 cases at interfaces, twice the area moved the lowest segregation energy by 0.04 eV on average (8% of the mean size, and at most 0.11 eV), and the change in the work of separation by 0.07 eV on average (8% of the mean size, and at most 0.18 eV). Harder searches on other potentials found a form over 0.05 eV lower, in the bulk or at the interface, in none of 20 random cases, and on the faces in 4 of 20. None of those tests had a compound wire or SiO2. ", "lab_check": "Too few measurements could be compared to pass or fail our segregation energies at interfaces. Against the only one, a loosely measured enthalpy at Al's interface with Al₂O₃, r²SCAN bound the guest too weakly, by 57% of the measured size.", "clean_interface": {"method": "r²SCAN+rVV10", "surface_cells_of_wire_and_partner": [1, 4], "angle_between_their_shortest_lattice_vectors_deg": 0.1, "wire_strain_percent": 0, "partner_principal_strains_percent": [-2.8, -3.4], "wire_thickness_A": 16.0, "partner_thickness_A": 6.6, "wire_atoms_in_a_full_layer": 9, "wire_atoms_added_at_the_interface": 0, "wires_outer_layers": [{"atoms": 1, "spacing_from_the_partners_first_layer_A": 2.15}, {"atoms": 8, "spacing_from_the_partners_first_layer_A": 3.26}], "pairs_across_the_interface": {"Si-C": {"shortest_A": 3.19}, "Ti-C": {"shortest_A": 2.44, "within_2.83_A": {"pairs_per_nm2": 10.2, "mean_A": 2.48}}}, "parted_face": "The faces keep the interface's own arrangement or number of atoms, so they aren't both perfect.", "work_of_adhesion_against_a_perfect_face_J_m2": 0.44, "work_of_parting_one_layer_within_the_wire_J_m2": 3.76, "found_by": "learned potentials' searches over translations and the number of the wire's formula units, with the lowest forms relaxed in r²SCAN+rVV10. The orientation and termination were chosen, and the interface was kept sharp.", "antisites": "The clean interface already has Si on a site of the crystal's Ti (2.0 Å from the plane). Sites here are named by their atoms in the clean cell. So a guest or vacancy in such an atom's place is really on the other sublattice, and its binding includes that antisite's removal, while the other element in its place restores the crystal's order."}, "in_the_perfect_crystal": [{"form": "in place of Ti", "r²SCAN+rVV10": {"site_without_the_guest": {"neighbours": "10 Si at a mean 2.66 Å and 4 Ti at a mean 3.19 Å", "Voronoi_volume_A3": 14.0}, "guest_to_neighbours_A": {"Si": [2.55, 2.55, 2.55, 2.56, 2.74, 2.74, 2.74, 2.74, 2.77, 2.77], "Ti": [3.18, 3.18, 3.18, 3.19]}, "guest_Voronoi_volume_A3": 14.1, "largest_move_of_the_host_A": 0.04, "guest_Bader_charge_e": 0.13}}], "at_the_interface": [{"form": "in place of Ti, 3.8 Å from the plane (the tightest site)", "such_places_per_nm2": 1.7, "r²SCAN+rVV10": {"site_without_the_guest": {"neighbours": "10 Si at a mean 2.62 Å and 4 Ti at a mean 3.19 Å", "Voronoi_volume_A3": 13.4}, "guest_to_neighbours_A": {"Si": [2.54, 2.55, 2.58, 2.6, 2.61, 2.62, 2.64, 2.64, 2.77, 2.79], "Ti": [3.15, 3.17, 3.18, 3.24]}, "guest_Voronoi_volume_A3": 13.6, "largest_move_of_the_host_A": 0.07, "guest_Bader_charge_e": 0.11, "segregation_energy_eV": 0.18}}, {"form": "in place of Ti, 3.7 Å from the plane", "such_places_per_nm2": 1.7, "r²SCAN+rVV10": {"site_without_the_guest": {"neighbours": "11 Si at a mean 2.76 Å and 4 Ti at a mean 3.25 Å", "Voronoi_volume_A3": 15.1}, "guest_to_neighbours_A": {"Si": [2.54, 2.54, 2.59, 2.71, 2.75, 2.76, 2.77, 2.8, 2.8, 2.95, 3.17], "Ti": [3.18, 3.2, 3.27, 3.34]}, "guest_Voronoi_volume_A3": 15.0, "largest_move_of_the_host_A": 0.07, "guest_Bader_charge_e": 0.19, "segregation_energy_eV": 0.39}}, {"form": "in place of Ti, 1.6 Å from the plane", "such_places_per_nm2": 1.7, "r²SCAN+rVV10": {"site_without_the_guest": {"neighbours": "7 Si at a mean 2.59 Å, 6 C at a mean 3.51 Å and 3 Ti at a mean 3.24 Å", "Voronoi_volume_A3": 16.2}, "guest_to_neighbours_A": {"Si": [2.43, 2.47, 2.51, 2.51, 2.54, 2.64, 2.68], "Ti": [3.04, 3.1, 3.3]}, "guest_Voronoi_volume_A3": 15.9, "largest_move_of_the_host_A": 0.14, "guest_Bader_charge_e": 0.04, "segregation_energy_eV": 0.54}}, {"form": "in place of Ti, 3.7 Å from the plane", "such_places_per_nm2": 1.7, "r²SCAN+rVV10": {"site_without_the_guest": {"neighbours": "11 Si at a mean 2.74 Å and 3 Ti at a mean 3.24 Å", "Voronoi_volume_A3": 15.0}, "guest_to_neighbours_A": {"Si": [2.52, 2.57, 2.57, 2.71, 2.75, 2.79, 2.79, 2.82, 2.86, 2.87, 2.91], "Ti": [3.21, 3.24, 3.27]}, "guest_Voronoi_volume_A3": 14.9, "largest_move_of_the_host_A": 0.09, "guest_Bader_charge_e": 0.26, "segregation_energy_eV": 0.66}}, {"form": "in place of Ti, 1.6 Å from the plane (the roomiest site)", "such_places_per_nm2": 1.7, "r²SCAN+rVV10": {"site_without_the_guest": {"neighbours": "7 Si at a mean 2.61 Å, 6 C at a mean 3.48 Å and 3 Ti at a mean 3.25 Å", "Voronoi_volume_A3": 16.3}, "guest_to_neighbours_A": {"Si": [2.43, 2.47, 2.49, 2.62, 2.63, 2.63, 2.66], "Ti": [3.04, 3.08, 3.48]}, "guest_Voronoi_volume_A3": 16.0, "largest_move_of_the_host_A": 0.14, "guest_Bader_charge_e": 0.07, "segregation_energy_eV": 0.69}}, {"form": "in place of Ti, 1.6 Å from the plane", "such_places_per_nm2": 1.7, "r²SCAN+rVV10": {"site_without_the_guest": {"neighbours": "6 C at a mean 2.48 Å, 4 Si at a mean 2.63 Å and 3 Ti at a mean 3.31 Å", "Voronoi_volume_A3": 14.8}, "guest_off_that_site_A": 1.05, "guest_to_neighbours_A": {"Si": [2.53, 2.54, 2.55, 2.56, 2.65, 2.76], "Ti": [2.55, 3.11, 3.17]}, "guest_Voronoi_volume_A3": 16.8, "largest_move_of_the_host_A": 0.48, "guest_Bader_charge_e": 0.05, "segregation_energy_eV": 1.59}}], "lowest_form": {"segregation_energy_eV": {"r²SCAN+rVV10": 0.18, "rev-vdW-DF2": 0.16, "RPBE+D4": 0.28}, "agreement": "The methods agree on the sign. In r²SCAN+rVV10, rev-vdW-DF2 and RPBE+D4 the guest prefers the bulk. They span 0.12 eV, or 43% of the largest."}, "cohesion": {"method": "The cell is parted between its two materials by 13 Å of vacuum, with a dipole correction, and relaxed. The change in the work of separation is the guest's energy on the faces less that in its lowest form at the interface (Rice and Wang's measure), so a positive one strengthens it and a negative one embrittles it. This is ideal brittle parting, with no plasticity, and it matters only as far as the guest gathers there. r²SCAN+rVV10 relaxed 3 of the potential's forms on the faces. The two materials stay joined at the cell's second interface.", "lab_check": "This sort missed its lab check, of the sign of a guest's effect on adhesion. With the guest in the lowest form that counted on either face, r²SCAN (in some cases r²SCAN+rVV10) had the right sign in 12 of 13 cases where it lowers a measured adhesion, and in 6 of 11 where it raises one (3 of 11 before we found values on oxides' faces unsound, and stopped counting them). With the guest kept on the wire's face those were 9 of 13 and 9 of 11. Most of the measurements are loose, and a bare face can be far more reactive than a real one.", "doubts": ["Some of these results are doubtful; see the notes after them."], "with_the_guest_on_the_face_of_the_wire": {"form": "in place of Ti, 2.6 Å beneath the outermost plane of the face of TiSi2", "r²SCAN+rVV10": {"site_without_the_guest": {"neighbours": "9 Si at a mean 2.70 Å and 4 Ti at a mean 3.07 Å", "Voronoi_volume_A3": 14.6}, "guest_to_neighbours_A": {"Si": [2.51, 2.52, 2.64, 2.67, 2.71, 2.71, 2.72, 2.76, 2.81], "Ti": [2.7, 3.13, 3.15, 3.29]}, "guest_Voronoi_volume_A3": 14.3, "largest_move_of_the_host_A": 0.24, "guest_Bader_charge_e": 0.02, "change_in_work_function_eV": -0.02, "segregation_energy_eV": 0.08}, "change_in_work_of_separation_eV_per_guest": {"r²SCAN+rVV10": -0.1, "rev-vdW-DF2": -0.12, "RPBE+D4": -0.19}, "at_this_coverage": {"r²SCAN+rVV10": {"J_m2": -0.03, "percent_of_the_clean_work": -4.9}}, "agreement": "The methods agree on the sign. In r²SCAN+rVV10, rev-vdW-DF2 and RPBE+D4 it lowers the work of this parting, which may not be the easiest. They span 0.09 eV, or 47% of the largest."}, "with_the_guest_on_the_face_of_the_other_material": "No form there counted, so there's no value, though that parting may be the easier one.", "notes_on_the_results": {"doubts": ["So its faces are metastable, and the value of a guest that disturbs them is unsure by up to about 0.4 eV."]}}, "structure": {"about": "The lowest form at the interface, relaxed in r²SCAN+rVV10, in Å, from the guest outwards. The interface is normal to z.", "cell": [[7.103, 4.125, 0.0], [-7.145, 4.125, 0.0], [0.772, -0.391, 22.646]], "atoms": "W 0.00 0.00 0.00; Si 1.28 -0.69 -2.09; Si -1.28 0.66 -2.11; Si -0.11 -1.15 2.31; Si -0.07 2.60 0.00; Si 0.05 1.26 2.29; Si 0.08 -2.62 0.04; Si -2.32 -1.27 0.01; Si 2.31 1.29 0.03; Si -2.39 1.41 0.04; Si 2.37 -1.48 0.09; Ti 1.18 2.05 -2.09; Ti -1.19 -2.08 -2.07; Ti 2.31 -0.11 2.19; Ti -2.36 0.10 2.22; Si 3.54 0.64 -2.03; Si -3.56 -0.68 -2.06; Si -2.50 2.58 2.13; Si -1.20 3.45 -2.05; Si 2.42 -2.73 2.28; Si 1.14 0.65 -4.20; Si -1.15 -0.70 -4.20; Si 3.69 1.96 1.88; Ti -3.59 2.04 -2.07; Ti 4.76 0.01 0.17; Ti -4.78 -0.06 0.11; Ti -1.20 2.05 -4.20; Ti 1.18 -2.08 -4.20; C -0.40 0.22 5.51; C 0.79 -0.47 5.46; Si 3.60 -0.69 -4.19; Si -3.61 0.66 -4.20; C 1.97 0.21 5.26; C -0.42 1.59 5.46; C -1.59 -0.47 5.47; C 1.96 1.59 5.21; C 0.77 2.28 5.33; Ti 3.54 2.04 -4.18; C 0.80 -1.84 5.52; C -1.58 -1.85 5.49; C -2.77 0.22 5.33; C -0.39 -2.53 5.56; C -1.60 2.28 5.47; C 3.16 -0.47 5.28; Ti -5.23 -1.03 3.23; C -2.79 1.59 5.40; C 1.98 -2.53 5.41; Si -5.99 0.65 -2.06; Si 0.02 1.36 -6.32; Si -0.04 -1.40 -6.33; C 3.17 -1.85 5.37; C 3.15 2.28 5.23; C 0.76 3.66 5.39; C -3.96 -0.47 5.24; Ti 2.37 -0.02 -6.31; Ti -2.38 -0.02 -6.32; C 4.35 0.22 5.35; C 4.35 1.59 5.35; Si 2.32 2.72 -6.31; Si 5.88 0.65 -4.20; Si -2.33 -2.76 -6.32; Si -5.91 -0.68 -4.20; Si -2.43 2.73 -6.32; Si 7.07 -0.02 1.85; C -5.16 0.22 5.33; Ti -0.03 4.11 -6.32; C 5.53 -0.47 5.47; Si -4.73 1.36 -6.31; Ti -0.01 -0.02 -8.49; C 6.71 0.22 5.51; C -0.41 0.27 8.75; C 0.78 0.96 8.72; C -0.40 -1.10 8.76; Si -0.04 2.71 -8.44; Si -2.37 1.38 -8.44; Si 2.38 1.38 -8.44; Si 2.36 -1.41 -8.44; Si 0.02 -2.75 -8.45; Si -2.39 -1.41 -8.45; C 1.97 0.27 8.68; C -1.60 0.96 8.73; C 0.79 -1.79 8.75; C 1.98 -1.10 8.70; C 0.77 2.33 8.70; C -1.58 -1.79 8.74; C -2.78 0.27 8.69; C -2.77 -1.10 8.68; C -1.60 2.33 8.74; C -0.42 3.02 8.73; C 3.15 0.96 8.65; C 0.80 -3.17 8.74; C 3.17 -1.79 8.69; C -1.58 -3.17 8.74; C -0.39 -3.85 8.75; C -3.97 0.96 8.68; C -3.96 -1.79 8.64; C 4.34 0.27 8.69; Ti -4.76 -0.02 -8.47; Ti 4.74 -0.01 -8.49; C 4.35 -1.10 8.71; C -5.16 0.27 8.68; C -5.15 -1.10 8.66; Si -1.32 0.71 -10.55; Si 1.31 -0.75 -10.55; Ti 1.17 2.05 -10.59; Ti -1.18 -2.08 -10.60; Si 3.43 0.72 -10.55; Si -1.09 3.38 -10.55; Si -3.46 -0.73 -10.56; Ti -3.58 2.05 -10.60; Si -6.05 0.71 -10.55"}, "run_times": ["r²SCAN+rVV10 stresses of the perfect crystal, for its lattice, in the DFT code (6 atoms): 131 s on 16 vCPUs (AMD EPYC).", "relaxations with the learned potential PET-MAD, which propose the guest's sites, 3 runs (96 to 111 atoms): 43 to 314 s each on 16 vCPUs (AMD EPYC, Intel Xeon).", "r²SCAN+rVV10 relaxation, 16 runs (96 to 111 atoms): 55 to 439 s each on 8 vCPUs (AMD EPYC, AMD EPYC 9755, Intel Xeon 6975P-C).", "r²SCAN+rVV10 single point, with a search for lower electronic states, in the DFT code, 12 runs (96 to 111 atoms): 303 to 1,700 s each on 8 vCPUs (AMD EPYC, AMD EPYC 9755, Intel Xeon).", "rev-vdW-DF2 stresses of the perfect crystal, for its lattice, in the DFT code (6 atoms): 64 s on 16 vCPUs (AMD EPYC).", "rev-vdW-DF2 single point, with a search for lower electronic states, in the DFT code, 6 runs (96 to 111 atoms): 173 to 396 s each on 8 vCPUs (AMD EPYC, AMD EPYC 9755, Intel Xeon).", "RPBE+D4 stresses of the perfect crystal, for its lattice, in the DFT code (6 atoms): 67 s on 16 vCPUs (AMD EPYC).", "RPBE+D4 single point, with a search for lower electronic states, in the DFT code, 6 runs (96 to 111 atoms): 221 to 302 s each on 8 vCPUs (AMD EPYC, AMD EPYC 9755, Intel Xeon).", "rev-vdW-DF2 single point, with a search for lower electronic states, in the DFT code (111 atoms): 360 s on 16 vCPUs (AMD EPYC 9755).", "RPBE+D4 single point, with a search for lower electronic states, in the DFT code (111 atoms): 295 s on 16 vCPUs (AMD EPYC)."]}